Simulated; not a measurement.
{"formula": "Rh(SO4)F", "space_group": "P-1", "property": "refractive index and optical absorption", "method": {"name": "r²SCAN by independent particles, moved to HSE06's gap, without excitons, local fields, phonons or spin–orbit coupling", "program": "dft", "known_error": "In our tests on 54 crystals with direct gaps over 1.2 eV, it missed the refractive index measured below the gap by 3% on average, while Abbe numbers were about a quarter too high, and absorption near the edge was often only half the measured."}, "notes": ["If this gap lies between the filled and the empty d levels of Rh, excitations within that shell can absorb light far below it.", "The onsets share the error of HSE06's gap. In our tests on 13 compounds of Ru, Rh or Os without moments, to which it gave under 2.3 eV, HSE06's gap was always wider than the measured one, by 0.35 eV on average.", "Coordinates of k are in the reciprocal axes of the conventional cell.", "The remaining notes are on the crystal's structure and ground state.", "In our tests on compounds of Rh, Ir, Pd, Pt or Au with oxygen or a halogen, the gap in r²SCAN was typically 30 to 50% narrower than HSE06's, which may itself be too wide."], "structure": {"cell": {"a": 5.039, "b": 5.185, "c": 7.211, "alpha": 68.28, "beta": 69.28, "gamma": 84.33}, "sites": [["Rh", "1a", 0, 0, 0], ["Rh", "1f", 0.5, 0, 0.5], ["S", "2i", 0.0646, 0.3628, 0.2646], ["O", "2i", 0.164, 0.6575, 0.1651], ["O", "2i", 0.1729, 0.2364, 0.4436], ["O", "2i", 0.1791, 0.2238, 0.1077], ["O", "2i", 0.2506, 0.6486, 0.65], ["F", "2i", 0.3774, 0.0716, 0.7692]], "relaxed_in": "r²SCAN", "starting_structure": "a calculated one from the Open Quantum Materials Database"}, "values": {"refractive_index_at_long_wavelengths": 2.0, "electronic_permittivity": 3.99, "refractive_index_at_589_nm": 2.08, "refractive_index_at_589_nm_by_polarisation": {"at 39° from a": 2.02, "at 52° from a": 2.08, "at 50° from b": 2.13}, "birefringence_at_long_wavelengths": 0.082, "birefringence_at_589_nm": 0.105, "abbe_number": 15, "onset_of_direct_absorption_at_1_per_μm_eV": 3.44, "onset_above_band_gap_eV": 0.22, "onset_of_direct_absorption_at_10_per_μm_eV": 3.82, "direct_absorption_at_589_nm_per_μm": 0, "efficiency_of_an_ideal_solar_cell_0.5_μm_thick_by_direct_absorption_percent": 1.6}, "ground_state": {"method": "r²SCAN", "program": "dft", "energy_above_hull_meV_per_atom": 0, "magnetic_order": "none"}, "notes_on_the_results": {"notes": ["Every transition is moved up by 1.63 eV, which makes the least direct gap 3.30 eV, as in HSE06. The band gap in HSE06 is 3.22 eV, and without phonons nothing is absorbed between the two.", "The transition across r²SCAN's least direct gap, at the zone-boundary point k = (0.5, 0.5, 0.5), is forbidden or nearly so: its Kane energy 2|p|²/m is under 0.01 eV. The first transition at that point whose mean Kane energy is 1 eV or more lies 2.86 eV higher.", "Some polarisation reaches 1 per μm at 3.39 eV, and at 3.54 eV all of them do, a spread of 0.14 eV. The first polarisation lies at 56° from c and the last at 41° from a, 68° apart.", "Up to 10 eV, the mean ε₂, smoothed, has peaks of 4.9 at 4.2 eV, 4.3 at 6.2 eV, 2.6 at 7.7 eV and 2.5 at 8.6 eV."]}, "run_times": {"this_property": ["HSE06 single point with band energies (14 atoms, 75 k-points, bands at 10 k-points): 25 s on 16 vCPUs (AMD EPYC).", "r²SCAN single point with independent-particle optics, 2 runs (14 atoms, 120 k-points): 21 s (1 k-point for the optics, 30 empty bands) and 4.9 min (48 empty bands) on 4 vCPUs (AMD EPYC).", "Together these used 28 vCPU-minutes."]}}